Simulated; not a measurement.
{"formula": "Al2SbAs", "space_group": "P-4m2", "property": "a dopant's or impurity's charge states, levels and formation energy", "of": {"defect": "interstitial Ag"}, "series": ["Guests between the atoms in Al2SbAs (P-4m2)", "Ag between the atoms in different crystals"], "results": {"r²SCAN+rVV10": {"method": {"name": "r²SCAN+rVV10 supercell at one k-point, searched from several starting structures in PBEsol, corrected for its size, and set against HSE06's band edges, with the energies of the states that are stable or nearly so from a larger supercell of 96 atoms at four k-points", "program": "VASP 6.6.1 for the supercells and the alignment of the band edges, and our DFT code for the host's permittivities, gap in HSE06 and competing phases, with our own scripts for the search, the relaxations and the size correction", "known_error": "As it's run here, against 10 measured levels of interstitials (all in Si or Ge), this method was 0.08 eV off on average, or 7% of the gap (18% at worst), where guessing mid-gap is 27% off. Any that it didn't find in the gap (2) count as at its edge. That passed our mark. As it's run here, against 33 measured levels of 4d and 5d metals on a site (21 in Si or Ge), this method was 0.18 eV off on average, or 14% of the gap (35% at worst), and mostly too high, where guessing mid-gap is 26% off. Any that it didn't find in the gap (5) count as at its edge. That passed our mark. The tests of the method as it's run here weren't blind: the calculation, and our rules for which values count, were refined after results on those cases had been seen, though nothing was fitted to them. Formation energies were checked only for 8 interstitial 3d metals in Si, and were 0.43 eV (16%) from measured ones on average, and mostly too low.", "formation_energies": "They are VASP's, all lowered by 0.01 eV, which is our DFT code's difference from it on single points at a charge of +1, each with its own elements. That is because VASP's PAW files here are lighter."}, "values": {"host_band_gap_in_HSE06_eV": 1.33, "stable_charges": [1, 0], "transition_levels": [{"charges": "+1/0", "rests_on": "a hydrogen-like model with r²SCAN's band mass", "above_valence_band_eV": 1.31, "below_conduction_band_eV": 0.02, "kind": "shallow donor"}], "formation_energy_with_fermi_level_at_valence_band_top_eV": {"+2": 1.1, "+1": 0.57, "0": 1.88}, "formation_energy_with_fermi_level_in_mid_gap_eV": 1.24, "growth_for_these_energies": {"favours_the_defect": "most", "chemical_potentials_from_elements_at_0_K_eV": {"Ag": 0.0}, "in_equilibrium_with": ["elemental Ag"]}}, "bader_charges": {"method": "Bader's partition of r²SCAN+rVV10's density in our DFT code, on VASP's structures and spins, in units of e. They are usually much smaller than formal charges.", "by_the_cell's_charge": {"+1": {"guest": -0.06, "nearest_neighbours": [{"element": "Al", "count": 4, "mean_charge": 1.96, "in_the_perfect_crystal": 1.99}, {"element": "Sb", "count": 4, "mean_charge": -1.77, "in_the_perfect_crystal": -1.91}, {"element": "As", "count": 2, "mean_charge": -1.97, "in_the_perfect_crystal": -2.06}]}}}, "second_code": {"method": "Our DFT code repeated the stable states in r²SCAN+rVV10 as single points on VASP's structures and spins, with its own PAW files and its own energies of the elements. It then searched each for a lower electronic state, with the spin free and the atoms held. The structures, the band edges, any change in a larger supercell and any hydrogen-like estimate are taken from the first calculation, so those aren't checked.", "formation_energy_from_the_elements_in_mid_gap": {"VASP_eV": 1.25, "dft_eV": 1.24, "difference_as_percent": -0.9}, "search_by_charge": {"+1": "It found no state more than 0.05 eV lower."}}}, "HSE06": {"method": {"name": "HSE06 supercell at one k-point, with the atoms relaxed from where r²SCAN+rVV10 left them after a search in PBEsol, and corrected for its size, with r²SCAN+rVV10's changes of energy in a larger supercell of 96 atoms at four k-points", "program": "Our DFT code, after the semilocal runs in VASP 6.6.1, with our own scripts for the search, the relaxations and the size correction", "known_error": "As it's run here, against 9 measured levels of interstitials (all in Si or Ge), this method was 0.13 eV off on average, or 12% of the gap (28% at worst), where guessing mid-gap is 26% off. Any that it didn't find in the gap (2) count as at its edge. That missed our pass mark, since it lacked over a fifth of the levels. It gave no value for 1 more. As it's run here, against 33 measured levels of 4d and 5d metals on a site (21 in Si or Ge), this method was 0.12 eV off on average, or 10% of the gap (32% at worst), and mostly too high, where guessing mid-gap is 26% off. Any that it didn't find in the gap (6) count as at its edge. That passed our mark. The tests of the method as it's run here weren't blind: the calculation, and our rules for which values count, were refined after results on those cases had been seen, though nothing was fitted to them."}, "values": {"host_band_gap_eV": 1.34, "stable_charges": [1, 0], "transition_levels": [{"charges": "+1/0", "rests_on": "a hydrogen-like model with r²SCAN's band mass", "above_valence_band_eV": 1.32, "below_conduction_band_eV": 0.02, "kind": "shallow donor"}]}}, "DD-RSH-CAM": {"method": {"name": "DD-RSH-CAM supercell at one k-point, with the atoms relaxed from where r²SCAN+rVV10 left them after a search in PBEsol, and corrected for its size, with r²SCAN+rVV10's changes of energy in a larger supercell of 96 atoms at four k-points", "program": "Our DFT code, after the semilocal runs in VASP 6.6.1, with our own scripts for the search, the relaxations and the size correction", "known_error": "As it's run here, against 9 measured levels of interstitials (all in Si or Ge), this method was 0.23 eV off on average, or 20% of the gap (54% at worst), and mostly too high, where guessing mid-gap is 26% off. Any that it didn't find in the gap (2) count as at its edge. That missed our pass mark, since it lacked over a fifth of the levels. It gave no value for 1 more. As it's run here, against 31 measured levels of 4d and 5d metals on a site (21 in Si or Ge), this method was 0.17 eV off on average, or 13% of the gap (32% at worst), and mostly too high, where guessing mid-gap is 25% off. Any that it didn't find in the gap (6) count as at its edge. That passed our mark. It gave no value for 2 more. The tests of the method as it's run here weren't blind: the calculation, and our rules for which values count, were refined after results on those cases had been seen, though nothing was fitted to them."}, "values": {"host_band_gap_eV": 1.42, "stable_charges": [1, 0], "transition_levels": [{"charges": "+1/0", "rests_on": "a hydrogen-like model with r²SCAN's band mass", "above_valence_band_eV": 1.4, "below_conduction_band_eV": 0.02, "kind": "shallow donor"}]}}}, "agreement": "The functionals r²SCAN+rVV10, HSE06 and DD-RSH-CAM agree that this defect can turn positive (a donor level), and that it is stable at a charge of +1 and 0. A level counts here however deep it is, and needn't dope the crystal. The one level that can be compared is (+1/0): r²SCAN+rVV10, HSE06 and DD-RSH-CAM make it shallow by the same hydrogen-like model, and differ by 1% of the gap. These results aren't independent: the hybrids start from r²SCAN+rVV10's structures and spins, or from each other's, and try no other charge, and r²SCAN+rVV10 takes HSE06's band edges.", "formation_energy_from_the_elements_in_mid_gap": {"about": "The guest comes from its element at 0 K, and any atom that it replaces returns to its own, so no compound limits their chemical potentials. The Fermi level is in the middle of HSE06's gap, and each method has its own lowest charge there. The elements have r²SCAN's structures and magnetic orders in each method, but for weak moments and moves worth under 0.05 eV, and any change that r²SCAN found in a larger supercell is added in each. Unless it's noted otherwise, the r²SCAN and rev-vdW-DF2 values are VASP's, shifted by our DFT code's difference from it on single points in r²SCAN. The HSE06 value comes from the same code and supercells as its levels, with no dispersion forces. The rev-vdW-DF2 value comes from single points in VASP on r²SCAN's structures and spins, at each charge within 0.5 eV of the lowest in r²SCAN. HSE06's and rev-vdW-DF2's formation energies haven't been checked against measurements.", "r²SCAN+rVV10": {"program": "VASP, shifted towards our DFT code", "charge": 1, "energy_eV": 1.24}, "HSE06": {"program": "our DFT code", "charge": 1, "energy_eV": 1.19, "by_charge_with_fermi_level_at_valence_band_top_eV": {"+1": 0.51}}, "rev-vdW-DF2": {"program": "VASP, shifted towards our DFT code", "charge": 1, "energy_eV": 1.21}, "agreement": {"on_the_sign": "they agree", "spread_eV": 0.05, "spread_as_percent_of_the_mean_size": 4}}, "explaining_quantities": {"about": "These are for the first supercell, and the charges that came out stable, except those whose energy is only an estimate. Each functional relaxes from the last one's structure, and stops once it's predicted to gain under 8 meV more (16 in r²SCAN, after its first step), so distances may be a few hundredths of an Å off its own minimum, or still the last one's. One k-point can split bonds that should be equal, by as much as 6% for a soft centre in a narrow gap, and so a splitting of that size doesn't show a real distortion. A guest's move off its site may be false too. Orbitals are Kohn–Sham ones at the supercell's one k-point, which misses the band edges, and count from that functional's own valence-band top with no correction for the cell's charge, so they aren't transition levels. The nearest atoms needn't all be bonded.", "host_band_edges_on_r²SCAN+rVV10's_structure_with_the_mean_potentials_aligned": {"r²SCAN+rVV10": {"valence_band_top_eV": 0.0, "conduction_band_bottom_eV": 1.02}, "HSE06": {"valence_band_top_eV": -0.25, "conduction_band_bottom_eV": 1.08}}, "host_static_permittivity_in_r²SCAN_principal_values": [11.1, 11.1, 11.2], "r²SCAN+rVV10": {"moments_and_shares": "within VASP's atomic spheres", "by_charge": {"+1": {"no_atom_moved_in_this_functional": true, "nearest_atoms_Å": {"Al": [2.71, 2.72, 2.74, 2.74], "As": [2.94, 3.03], "Sb": [2.95, 2.98, 2.99, 3.0]}, "largest_move_of_a_host_atom_Å": 0.13, "the_cell's_moment_μB": 0, "highest_filled_orbital": {"eV": -0.26, "percent_on_the_guest": 9}, "lowest_empty_orbital": {"eV": 1.25, "percent_on_the_guest": 25}}}}, "HSE06": {"moments_and_shares": "Hirshfeld's and Voronoi's, in our DFT code", "by_charge": {"+1": {"nearest_atoms_Å": {"Al": [2.72, 2.72, 2.74, 2.74], "As": [2.95, 3.03], "Sb": [2.97, 2.99, 3.0, 3.0]}, "largest_move_of_a_host_atom_Å": 0.13, "the_cell's_moment_μB": 0, "highest_filled_orbital": {"eV": -0.3, "percent_on_the_guest": 4}, "lowest_empty_orbital": {"eV": 1.62, "percent_on_the_guest": 8}}}}, "DD-RSH-CAM": {"moments_and_shares": "Hirshfeld's and Voronoi's, in our DFT code", "by_charge": {"+1": {"nearest_atoms_Å": {"Al": [2.72, 2.72, 2.75, 2.75], "As": [2.95, 3.03], "Sb": [2.98, 3.0, 3.0, 3.0]}, "largest_move_of_a_host_atom_Å": 0.13, "the_cell's_moment_μB": 0, "highest_filled_orbital": {"eV": -0.32, "percent_on_the_guest": 3}, "lowest_empty_orbital": {"eV": 1.7, "percent_on_the_guest": 8}}}}}, "structure": {"host": {"relaxed_in": "r²SCAN+rVV10", "relaxed_by": "our DFT code", "cell": {"a": 4.179, "c": 5.918}, "sites": [["Al", "2g", 0, 0.5, 0.2691], ["Sb", "1a", 0, 0, 0], ["As", "1c", 0.5, 0.5, 0.5]], "starting_structure": "an ordered model of a disordered alloy, made by putting other elements into a structure from the Materials Project or the Crystallography Open Database and relaxing it with the learned potential PET-OMat"}, "defect_in_r²SCAN+rVV10": {"supercell_vectors_Å": [[-4.179, -8.358, -5.918], [4.179, -8.358, 5.918], [-8.358, 4.179, 5.918]], "the_16_nearest_atoms_from_the_guest_by_charge_Å": {"+1": [["Al", -2.18, 0.0, 1.61], ["Al", 2.17, 0.02, 1.63], ["Al", -0.03, -2.15, -1.7], ["Al", 0.0, 2.15, -1.7], ["As", 0.0, 0.01, 2.94], ["Sb", 2.09, -2.08, -0.04], ["Sb", -2.12, 2.1, -0.04], ["Sb", 2.12, 2.11, -0.04], ["Sb", -2.14, -2.1, -0.04], ["As", -0.02, 0.0, -3.03], ["Al", -0.01, -2.1, 4.28], ["Al", -0.02, 2.12, 4.28], ["Al", 2.09, 0.01, -4.38], ["Al", -2.12, 0.01, -4.38], ["Al", 2.06, -4.18, 1.56], ["Al", 2.06, 4.2, 1.56]]}}}, "notes": {"on all the methods": ["Charges from +3 to −1 were calculated, in a supercell of 48 atoms whose images lie 11.1 Å apart. There, at one mean-value k-point, away from Γ, VASP relaxed 111 defect structures with PBEsol, and then, with r²SCAN+rVV10, the best at each charge that the defect held. A relaxation stops, often at its first step in the second functional, once it is predicted to gain under 4 meV more in the first or 8 meV in the second (16 after its first step), and that gain is counted. One that runs out of steps may have up to 50 meV left. The size correction (after Kumagai and Oba) uses a static permittivity of 11.1 to 11.2 by axis. Of the structures in PBEsol, 84 began from random places, at charges of +2, +1, 0 and −1, and 24 of these came to no usable end. An earlier best structure at each such charge was also relaxed further in PBEsol, towards a tolerance of 0.2 meV. Where PBEsol left other forms near the best there, the lowest few were relaxed in r²SCAN+rVV10 too. That stage found no clearly lower state that is counted.", "Only its likeliest places and some random ones were calculated, so a lower one may have been missed.", "A guest that takes a host atom's site, and leaves that atom between the others, can count as this defect too, but the search often misses such forms. The values aren't compared with those of the two as separate defects, which may cost less.", "Only the nearest neighbours are listed, so longer bonds may be left out.", "Every value leaves out spin–orbit coupling, which in r²SCAN+rVV10 narrows the host's gap by 0.17 eV (17%).", "The host was relaxed with its symmetry kept. On a coarser k-mesh that both codes took, VASP's gap with the supercell's PAW files differs from our DFT code's in HSE06 by +0.025 eV (+1.9%), and in DD-RSH-CAM by +0.101 eV (+7.2%). The conduction-band bottom is set by our DFT code's gap, so depths below it from VASP's cells would change by as much against VASP's own.", "DD-RSH-CAM's share of exact exchange comes from the electronic permittivity in r²SCAN, and wasn't made self-consistent. Fitted to the screening in the random-phase approximation on r²SCAN's bands, its inverse range is 1.17 Å⁻¹.", "The search can still miss a lower structure. In 91 settled defects of a random sample, twelve further random starting structures at each charge that they held lowered the least energy at some Fermi level by over 0.1 eV in 11, in r²SCAN's first supercell. The median of those falls was 0.4 eV (17% of the gap), and the largest 1.9 eV. Counting unstable charges too, 27 of 424 states fell by over 0.1 eV. This record's search had one more round than was tested there, and how often that still misses a structure wasn't measured.", "To scale any error here, 0.1 eV is 7.5% of this crystal's gap in HSE06. The tests and other runs of ours that the methods' notes cite mostly used earlier builds of the programs."], "on r²SCAN+rVV10": ["Aligned by the mean electrostatic potential, HSE06's valence-band top lies 0.25 eV below r²SCAN+rVV10's, and its conduction-band bottom 0.06 eV above r²SCAN+rVV10's, whose gap is 1.02 eV with the supercell's settings. Unless it is said below, a deep level stays put while those edges move, so its depth changes by that edge's shift.", "With r²SCAN+rVV10, VASP also relaxed the states that are stable or nearly so in a larger supercell, of 96 atoms whose images lie 14.5 Å apart, and corrected them likewise. That changed their energies by −0.04 eV at +1 and +0.06 eV at 0. In that cell they and the perfect crystal were last relaxed with four k-points in place of one, which by itself changed their energies by up to 0.02 eV, except that a state with a trapped or a widely spread carrier kept one, and takes that change from a state without it. The results include those changes, while the structures are the first cell's. Any other charge takes the change of the nearest one that was repeated. Counting from the valence-band top, the first cell alone gave (+1/0) shallow, about 0.024 eV from the conduction-band bottom by a hydrogen-like model.", "The level (+1/0) is shallow: no deeper state of its electron was found by a search that began in PBEsol, and a hydrogen-like model with a calculated band mass of 0.22 free-electron masses binds it by roughly 0.024 eV.", "At a charge of +1, it has 4 Al at 2.73 Å, 2 As at 2.94 to 3.03 Å and 4 Sb at 2.95 to 3.00 Å.", "Where Ag has a partly filled d or f shell, its levels are less sure, since r²SCAN misplaces such a shell.", "With the Fermi level at the valence-band top, the formation energy is 1.84 eV at a charge of +3 and 3.79 eV at −1. By these runs those charges are never stable, and in a larger cell the defect may not keep them.", "At a charge of +2, where it isn't stable, the last carriers may be the band's own, which only so small a cell holds near the defect.", "The chemical potentials rest on energies at 0 K in r²SCAN+rVV10, by our DFT code, of the elements, the host and any competing phases, each relaxed within its symmetry and searched for lower magnetic states in small cells. Those phases were picked from lists of known and predicted crystals by earlier calculations and learned potentials' estimates, so one may have been missed. Unmeasured cells that seem to be only the host with a little of the guest weren't counted."], "on HSE06": ["Our DFT code then relaxed the perfect cell and five of the defect's structures in HSE06, on the same lattice but without dispersion forces. The perfect cell's atoms moved by up to 0.01 Å, which gained 0.01 eV, and the defect's structures were given the same moves beforehand. The valence-band top and the gap of 1.34 eV are HSE06's by our DFT code for the crystal's own cell, whose atoms were relaxed likewise, but on a k-mesh and with its symmetry kept. That widened the gap by 0.01 eV.", "At each structure's end our DFT code searched for a lower electronic state, with the net spin free. The atoms were held in that search, so it can miss a state that is lower only once they have moved. For the states that count it found none more than 0.03 eV lower.", "With r²SCAN+rVV10, VASP also relaxed the states that are stable or nearly so in a larger supercell, of 96 atoms whose images lie 14.5 Å apart, and corrected them likewise. That changed their energies by −0.04 eV at +1 and +0.06 eV at 0. In that cell they and the perfect crystal were last relaxed with four k-points in place of one, which by itself changed their energies by up to 0.02 eV, except that a state with a trapped or a widely spread carrier kept one, and takes that change from a state without it. HSE06 wasn't run in that cell, and its energies at those charges are given the same changes. Any other charge takes the change of the nearest one that was repeated.", "As the Fermi level rises through the gap, the defect's charge goes from +1 to 0. (+1/0) is shallow: no deeper state of its electron was found, and a hydrogen-like model with a calculated band mass of 0.22 free-electron masses binds it by roughly 0.024 eV. No negative state was found to be stable in the gap (though the crossing (+1/−1) lies only 0.23 eV inside the conduction band).", "Counting from the valence-band top, the study from r²SCAN+rVV10's energies, in HSE06's gap of 1.33 eV on r²SCAN's structure, has (+1/0) shallow, about 0.024 eV from the conduction-band bottom by a hydrogen-like model.", "At a charge of +1, it has 4 Al at 2.73 Å, 2 As at 2.95 to 3.03 Å and 4 Sb at 2.97 to 3.00 Å.", "The defect's own relaxation in HSE06 gained 0.01 eV at +3, 0.01 eV at +2, 0.01 eV at +1, 0.01 eV at 0 and 0.01 eV at −1.", "Where Ag has a partly filled d or f shell, its levels are less sure, since its starting structures and spins come from semilocal functionals, and a hybrid too can misplace such a shell.", "A shallow level's depth isn't the hybrid's own, since the model takes the mass and permittivity that the study in r²SCAN used."], "on DD-RSH-CAM": ["Our DFT code then relaxed the perfect cell and five of the defect's structures in DD-RSH-CAM, on the same lattice but without dispersion forces. The perfect cell's atoms moved by up to 0.01 Å, which gained 0.00 eV, and the defect's structures were given the same moves beforehand. The valence-band top and the gap of 1.42 eV are DD-RSH-CAM's by our DFT code for the crystal's own cell, whose atoms were relaxed likewise, but on a k-mesh and with its symmetry kept. That widened the gap by 0.01 eV. DD-RSH-CAM's share of exact exchange falls from 100% at short range to 11% at long range, which is the inverse of the crystal's electronic permittivity, and is half way between at 0.4 Å.", "At each structure's end our DFT code searched for a lower electronic state, with the net spin free. The atoms were held in that search, so it can miss a state that is lower only once they have moved. For the states that count it found none more than 0.03 eV lower.", "With r²SCAN+rVV10, VASP also relaxed the states that are stable or nearly so in a larger supercell, of 96 atoms whose images lie 14.5 Å apart, and corrected them likewise. That changed their energies by −0.04 eV at +1 and +0.06 eV at 0. In that cell they and the perfect crystal were last relaxed with four k-points in place of one, which by itself changed their energies by up to 0.02 eV, except that a state with a trapped or a widely spread carrier kept one, and takes that change from a state without it. DD-RSH-CAM wasn't run in that cell, and its energies at those charges are given the same changes. Any other charge takes the change of the nearest one that was repeated.", "As the Fermi level rises through the gap, the defect's charge goes from +1 to 0. (+1/0) is shallow: no deeper state of its electron was found, and a hydrogen-like model with a calculated band mass of 0.22 free-electron masses binds it by roughly 0.024 eV. No negative state was found to be stable in the gap (though the crossing (+1/−1) lies only 0.15 eV inside the conduction band).", "Counting from the valence-band top, the study from r²SCAN+rVV10's energies, in HSE06's gap of 1.3 eV, has (+1/0) shallow, about 0.024 eV from the conduction-band bottom by a hydrogen-like model.", "At a charge of +1, it has 4 Al at 2.74 Å, 2 As at 2.95 to 3.03 Å and 4 Sb at 2.98 to 3.00 Å.", "The defect's own relaxation in DD-RSH-CAM gained 0.01 eV at +3, 0.01 eV at +2, 0.01 eV at +1, 0.01 eV at 0 and 0.01 eV at −1.", "Where Ag has a partly filled d or f shell, its levels are less sure, since its starting structures and spins come from semilocal functionals, and a hybrid too can misplace such a shell.", "A shallow level's depth isn't the hybrid's own, since the model takes the mass and permittivity that the study in r²SCAN used."]}, "run_times": ["HSE06 single point, with a search for lower states, in our DFT code (48 atoms): 367 s on 8 vCPUs (Intel Xeon).", "HSE06 relaxation, with a search for lower states, in our DFT code, 6 runs (48 to 49 atoms): 83 to 1,503 s each on 8 vCPUs (AMD EPYC, Intel Xeon).", "HSE06 band edges of the host in our DFT code, 2 runs (4 atoms): 7 to 8 s each on 16 vCPUs (AMD EPYC).", "HSE06 relaxation of the host's own cell in our DFT code (4 atoms): 9 s on 8 vCPUs (AMD EPYC).", "DD-RSH-CAM single point, with a search for lower states, in our DFT code (48 atoms): 157 s on 8 vCPUs (AMD EPYC).", "DD-RSH-CAM relaxation, with a search for lower states, in our DFT code, 6 runs (48 to 49 atoms): 157 to 1,699 s each on 8 vCPUs (AMD EPYC, Intel Xeon).", "DD-RSH-CAM band edges of the host in our DFT code, 2 runs (4 atoms): 8 to 14 s each on 16 vCPUs (AMD EPYC, Intel Xeon).", "DD-RSH-CAM relaxation of the host's own cell in our DFT code (4 atoms): 16 s on 8 vCPUs (Intel Xeon).", "HSE06 single point of a reference in our DFT code (1 atoms): 9 s on 8 vCPUs (AMD EPYC).", "r²SCAN+rVV10 single point, with a search for lower states, in our DFT code, 2 runs (48 to 49 atoms): 54 to 76 s each on 8 vCPUs (AMD EPYC, Intel Xeon).", "r²SCAN+rVV10 single point of a reference in our DFT code (1 atoms): 4 s on 8 vCPUs (AMD EPYC)."]}